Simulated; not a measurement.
{"formula": "NaCu3MnS4", "space_group": "P-43m", "property": "plasma frequency and Fermi velocity", "method": {"name": "r²SCAN", "program": "The DFT code and BoltzTraP2 26.3.1", "known_error": "In our tests on 28 metals, its plasma frequencies missed the measured ones by 13% in the median and were mostly too high, most of all in the magnets Fe and FeSn, at 1.7 and 2.6 times the measured."}, "notes": ["BoltzTraP2 interpolated the bands from 60 irreducible k-points. The sums over the Fermi surface are at 300 K, without spin–orbit coupling. The plasma frequency is Drude's, unscreened. All electrons are taken to have one mean free path λ, which isn't calculated. Correlations that make electrons heavier are left out.", "These are the figures of the magnetic order that is given, and can change much with that order.", "The remaining notes are on the crystal's structure and ground state.", "r²SCAN can give a metal moments that are too large, or that the real one lacks, and can choose the wrong order."], "caution": "The crystal's structure or ground state is in some doubt; see the notes after the results.", "structure": {"cell": {"a": 5.572}, "sites": [["Na", "1a", 0, 0, 0], ["Cu", "3c", 0, 0.5, 0.5], ["Mn", "1b", 0.5, 0.5, 0.5], ["S", "4e", 0.2704, 0.2704, 0.2704]], "relaxed_in": "r²SCAN", "starting_structure": "a calculated one, made by putting other elements into a structure from the Materials Project or the Crystallography Open Database and relaxing it with the learned potential PET-OMat"}, "values": {"plasma_frequency_eV": 1.16, "rms_fermi_velocity_1e5_m_per_s": 1.62, "resistivity_times_mean_free_path_1e-16_ohm_m2": 68.6, "spin_polarisation_of_current_percent": 100}, "ground_state": {"method": "r²SCAN", "program": "dft", "energy_above_hull_meV_per_atom": 65, "magnetic_order": "ferromagnetic"}, "notes_on_the_results": {"notes": ["The mean plasma frequency is 1.16 eV for the majority spin and 0.00 eV for the minority spin, which add in squares. In these sums the two spins have 0.37 and 0.00 states per eV and atom. With one relaxation time, the current's spin polarisation is 100%, in favour of the majority spin.", "The remaining notes are on the crystal's structure and ground state.", "The Mn ions lie on a symmetry axis and, by a rough count from the net moment, may have their d level partly filled. Uniform strains that split it led to no clearly lower state, but no run started from a Jahn–Teller distortion that alternates from ion to ion. So r²SCAN could have missed a gap that needs such a distortion, or an order of the orbitals or charges."]}, "run_times": {"this_property": ["r²SCAN single point with band energies, 3 runs (9 atoms, 686 k-points, spin-polarised): from 16 s (bands at 28 k-points) to 51 s (bands at 320 k-points) on 16 vCPUs (Intel Xeon), summing to 86 s.", "BoltzTraP2, band interpolation and Boltzmann transport, 2 runs (9 atoms, 11 bands): 3 s (28 irreducible k-points) and 3 s (60 irreducible k-points) on 4 vCPUs (Intel Xeon).", "Together these used 23 vCPU-minutes."]}}